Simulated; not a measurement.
{"formula": "NaCaAs", "space_group": "Pnma", "property": "band gap", "method": {"name": "HSE06, without phonons or spin–orbit coupling, but for the values that name the coupling", "program": "dft", "known_error": "In our tests on 150 semiconductors to which it gave 1 to 4 eV, HSE06 missed the measured gap by 0.3 eV on average, and was up to about 1 eV too narrow in ionic ones."}, "notes": ["In our tests on 16 gaps under 4 eV, HSE06 with the coupling was 0.2 eV narrower than measured on average, and it can be 1 eV narrower in an ionic crystal."], "structure": {"cell": {"a": 7.476, "b": 4.403, "c": 8.894}, "sites": [["Na", "4c", 0.1346, 0.25, 0.0587], ["Ca", "4c", 0.041, 0.25, 0.675], ["As", "4c", 0.2381, 0.25, 0.3738]], "relaxed_in": "r²SCAN", "starting_structure": "a calculated one from the Alexandria database"}, "values": {"band_gap_eV": 1.79, "gap_type": "direct", "valence_top_at": "Γ", "conduction_bottom_at": "Γ", "least_direct_gap_eV": 1.79, "band_gap_with_spin_orbit_eV": 1.73}, "ground_state": {"method": "r²SCAN", "program": "dft", "energy_above_hull_meV_per_atom": 23, "band_gap_eV": 1.73, "magnetic_order": "none"}, "notes_on_the_results": {"notes": ["The gap with spin–orbit coupling is HSE06's, less the 0.06 eV that the coupling takes from the gap in r²SCAN on this structure.", "The remaining notes are on the crystal's structure and ground state.", "The crystal lies 23 meV per atom above another structure of this formula, one from our own calculations in space group Pnma too but with its atoms arranged differently."]}, "run_times": {"this_property": ["HSE06 single point with band energies (12 atoms, 45 k-points, bands at 6 k-points): 29 s on 16 vCPUs (Intel Xeon).", "r²SCAN+SOC single point with band energies (12 atoms, 45 k-points, with a search for the band edges over many further k-points): 11 s on 16 vCPUs (Intel Xeon).", "Together these used 11 vCPU-minutes.", "Of these, the runs added for a study of the band edges with spin–orbit coupling (methods run: r²SCAN+SOC) used 2.9 vCPU-minutes.", "A calculation may also rest on runs that weren't added for it."]}}